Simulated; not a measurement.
{"film": "amorphous In–Zn oxide (In:Zn = 1:1)", "defect": "an oxygen vacancy", "method": "Plane-wave PAW DFT in VASP 6.6.1, with the potentials In_d, Ga_d_GW, Zn, O and H, at 450 eV, in a periodic amorphous cell of about 72 metal atoms, made self-consistent at the one k-point (¼, ¼, ¼). Each run begins with a rough one in PBEsol, which in a charged cell gives a BRMIX warning, as it starts from neutral atoms. Every run is a single point at a structure that r²SCAN relaxed in our DFT code, in a cell that a learned potential had quenched. A defect's structure is a minimum from a search about one site. It needn't be the lowest there, nor its charge the stable one. The cell has one defect for about 100 O, and a uniform background cancels any charge. Its O are matched to the perfect film's by the least movement, which also names any vacant site, and a distance from the defect is from the nearest of that site and its H. The O K edge is the absorption of X-rays by one O's 1s electron, in the dipole approximation, as the mean of three polarisations. The cell is made self-consistent, without spin, with a whole 1s electron or half of one taken from that O and from the cell, in the meta-GGA r²SCAN or LAK. With that density held, the empty levels are found at four special k-points. A line's energy is its level, plus the cost in total energy of the whole hole in the same functional, plus one constant for each method, which puts crystalline ZnO's highest peak at 537.6 eV, the median of seven published spectra, which span 1.1 eV. Lines are Gaussians, 1 eV wide at half height, and there are no vibrations or excitations of a second electron. Everything is for 528 to 548 eV. The edge is where the cross-section first reaches 0.25 Mb, the mean energy is weighted by it, and a peak is a maximum that stands out by 3% of the highest. An initial-state shift is the depth of r²SCAN's 1s level with no hole, less the mean in the perfect cell. For that, the levels of the half of the atoms that lie furthest from the defect are aligned with the perfect cell's. The O is the hydroxyl's, or at a vacancy the one within 4 Å whose level the vacancy changes most, up or down. It's compared with the O at the same site of the perfect film. A film's spectrum would be the mean over all its O. In, Ga and Zn count as bonded to O within 2.65, 2.35 and 2.5 Å, and to H within 2.45, 2.2 and 2.25, and H to O within 1.3.", "film's_making": "The film is modelled by 7 cubic, periodic and stoichiometric cells of 162 atoms, with no surface and no hydrogen of their own. A learned potential cooled each from a melt, at 10 K/ps from 1,900 to 700 K, at no pressure. 5 more of this film's cells were dropped for beginning to crystallise. r²SCAN relaxed the cells to zero pressure, though a cube keeps a shear stress of about 1 GPa, and aged them: it put a vacancy (neutral, and +2) or a proton at each O, or a hydride beside each metal atom, relaxed, undid that and relaxed again, and kept any form that was over 0.04 eV lower with no O–O or metal–metal bond. A wider search can still find lower ones. A sputtered or ALD film isn't made so, and its structure may differ.", "known_errors": "At three sites in r²SCAN with a whole hole, a 3×3×3 mesh in place of the four k-points changed the cross-section by 1% on average, and moved the edge and peaks by at most 0.1 eV, though a faint peak can come or go. No larger cell was tried, and no second code has repeated a spectrum.", "lab_check": "Six measured peaks of crystalline β-Ga₂O₃, In₂O₃ and Mg(OH)₂ were compared with our nearest ones. On the scale that we had fixed beforehand, from the highest peaks of ZnO and MgO, r²SCAN's with a whole hole were 1.0 eV off on average, or 30% of the peaks' spacing, which misses our bar of 15%. That matched different peaks of MgO, so after seeing the spectra we set the scale here on ZnO alone. On it the miss is 0.5 eV (15%) with a whole hole in either functional, which is no fresh test. Half a hole does as well on the oxides, but gives no separate first peak in the hydroxide. The heights weren't checked, and we found no measured spectrum of a film like these or of a defect.", "series": "O K edges: oxygen vacancies in amorphous In–Zn oxide (In:Zn = 1:1)", "cell": {"name": "cell 3, site 123", "atoms_with_no_defect": "In36 Zn36 O90", "side_Å": 12.68, "film's_density_g/cm³": 6.32}, "charge": "0", "metals_about_the_vacant_site_in_the_perfect_film": "InZn3", "atoms_within_4_Å_of_the_defect_or_described_below,_by_their_numbers_in_this_cell,_xyz_in_Å": "the vacant site: 0.00 0.00 0.00; Zn 49: -0.04 -0.99 -0.92; Zn 62: 1.29 1.18 -0.41; Zn 40: 0.92 -0.67 1.53; In 19: -1.25 1.55 1.18; O 118: -0.61 0.20 2.70; O 120: 0.74 2.49 1.04; O 83: -1.72 -1.65 -1.64; O 76: 2.65 -1.33 0.57; Zn 38: -2.88 -0.30 -0.85; O 112: 1.31 -1.86 -2.04; O 132: -2.89 0.20 1.00; O 82: 0.57 -2.53 1.90; O 103: 1.02 2.38 -1.99; O 98: -1.60 2.86 -0.46; O 100: 3.01 0.62 -1.30; In 27: -0.97 2.21 -2.51; O 125: -2.58 0.91 -2.39; O 114: 2.22 -0.07 2.92; O 136: -0.08 0.36 -3.77; In 18: 3.29 -1.55 -1.36; In 28: -2.55 -0.67 2.93", "about_this_form": ["In r²SCAN this form's highest filled level lies 0.3 to 0.7 eV under the conduction edge. "], "O": "atom 112", "is": "the most changed O within 4 Å", "neighbours_(and_how_many_O_each_metal_has)": "Zn at 1.93 Å (4 O), Zn at 1.96 Å (2 O), Zn at 1.97 Å (5 O), In at 2.12 Å (5 O)", "from_the_defect_Å": 3.06, "in_the_perfect_film": "Zn at 1.92 Å (4 O), Zn at 1.95 Å (5 O), Zn at 1.98 Å (4 O), In at 2.09 Å (5 O)", "moved_from_there_Å": 0.12, "initial-state_shift_in_r²SCAN_eV": 0.21, "of_which_the_change_from_the_perfect_film_eV": 0.28, "absorption_in_the_perfect_film": {"cross-section_in_Mb_at_every_0.5_eV_from_528_eV": {"r²SCAN, whole hole": "0.00 0.00 0.00 0.00 0.00 0.01 0.03 0.07 0.16 0.29 0.43 0.59 0.77 0.86 0.84 0.88 1.01 1.07 1.07 1.06 0.94 0.78 0.68 0.59 0.50 0.46 0.47 0.43 0.36 0.34 0.33 0.34 0.33 0.33 0.34 0.35 0.35 0.36 0.39 0.40 0.39", "r²SCAN, half a hole": "0.00 0.00 0.00 0.00 0.01 0.03 0.06 0.12 0.19 0.29 0.42 0.59 0.70 0.70 0.79 0.90 1.00 1.13 1.24 1.26 1.13 1.02 0.93 0.79 0.70 0.69 0.65 0.54 0.47 0.43 0.42 0.41 0.40 0.40 0.41 0.39 0.39 0.43 0.44 0.43 0.45", "LAK, whole hole": "0.00 0.00 0.00 0.00 0.00 0.01 0.03 0.08 0.17 0.30 0.44 0.60 0.79 0.85 0.82 0.87 1.00 1.05 1.03 1.00 0.87 0.72 0.65 0.57 0.48 0.44 0.45 0.41 0.35 0.32 0.33 0.33 0.32 0.31 0.33 0.35 0.34 0.35 0.38 0.38 0.38"}, "peaks_in_eV_(and_Mb)": {"r²SCAN, whole hole": "536.6 (1.07)", "r²SCAN, half a hole": "537.3 (1.28)", "LAK, whole hole": "536.4 (1.05)"}, "edge_eV": {"r²SCAN, whole hole": 532.35, "r²SCAN, half a hole": 532.31, "LAK, whole hole": 532.3}, "mean_energy_eV": {"r²SCAN, whole hole": 538.75, "r²SCAN, half a hole": 539.01, "LAK, whole hole": 538.69}}, "absorption_with_the_defect": {"cross-section_in_Mb_at_every_0.5_eV_from_528_eV": {"r²SCAN, whole hole": "0.00 0.00 0.00 0.00 0.00 0.02 0.04 0.09 0.18 0.33 0.52 0.70 0.80 0.81 0.78 0.83 0.98 1.01 0.95 0.93 0.89 0.73 0.60 0.59 0.58 0.54 0.50 0.46 0.42 0.38 0.35 0.33 0.34 0.37 0.40 0.40 0.37 0.36 0.37 0.38 0.38", "r²SCAN, half a hole": "0.00 0.00 0.00 0.01 0.03 0.05 0.09 0.14 0.24 0.38 0.55 0.69 0.72 0.71 0.78 0.92 1.01 1.05 1.09 1.17 1.07 0.86 0.81 0.81 0.75 0.70 0.66 0.60 0.54 0.49 0.43 0.40 0.42 0.45 0.46 0.44 0.42 0.43 0.44 0.43 0.43", "LAK, whole hole": "0.00 0.00 0.00 0.00 0.01 0.02 0.05 0.10 0.20 0.35 0.54 0.72 0.80 0.80 0.75 0.81 0.94 0.96 0.91 0.89 0.84 0.68 0.57 0.56 0.55 0.52 0.49 0.45 0.41 0.38 0.35 0.33 0.33 0.36 0.39 0.39 0.37 0.35 0.36 0.37 0.37"}, "peaks_in_eV_(and_Mb)": {"r²SCAN, whole hole": "534.3 (0.82), 536.3 (1.02), 545.2 (0.40)", "r²SCAN, half a hole": "537.5 (1.17), 544.9 (0.46)", "LAK, whole hole": "534.2 (0.81), 536.3 (0.97), 545.3 (0.39)"}, "edge_eV": {"r²SCAN, whole hole": 532.25, "r²SCAN, half a hole": 532.02, "LAK, whole hole": 532.18}, "mean_energy_eV": {"r²SCAN, whole hole": 538.79, "r²SCAN, half a hole": 538.97, "LAK, whole hole": 538.74}}, "change_from_the_perfect_film_eV": {"edge": {"r²SCAN, whole hole": -0.1, "r²SCAN, half a hole": -0.29, "LAK, whole hole": -0.12}, "mean energy": {"r²SCAN, whole hole": 0.04, "r²SCAN, half a hole": -0.04, "LAK, whole hole": 0.05}}, "run_times": ["r²SCAN ground state, with core levels and field gradients, in VASP, 2 runs (161 to 162 atoms): 647 to 766 s each on 16 vCPUs (AMD EPYC).", "r²SCAN single point with a core hole, and its absorption at that density, in VASP, 2 runs (161 to 162 atoms): 2,045 to 2,484 s each on 16 vCPUs (AMD EPYC).", "r²SCAN single point with half a core hole, and its absorption at that density, in VASP, 2 runs (161 to 162 atoms): 1,849 to 2,677 s each on 16 vCPUs (AMD EPYC, Intel Xeon).", "LAK single point with a core hole, and its absorption at that density, in VASP, 2 runs (161 to 162 atoms): 2,191 to 2,489 s each on 16 vCPUs (AMD EPYC, Intel Xeon).", "LAK ground state, with core levels and field gradients, in VASP, 2 runs (161 to 162 atoms): 596 to 721 s each on 16 vCPUs (Intel Xeon)."]}